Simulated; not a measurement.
{"formula": "Li2CaMoF8", "space_group": "I-4", "property": "band gap", "method": {"name": "HSE06, without phonons or spin–orbit coupling", "program": "dft", "known_error": "In our one test on a magnet of a 4d or 5d metal HSE06's gap was about 2 eV wider than the measured one, and in 44 magnetic insulators of 3d metals it missed by 0.7 eV on average."}, "notes": ["The least direct gap is taken within one spin.", "Excitations within a partly filled d shell can absorb light far below this gap.", "An atomic sphere holds only a third to three quarters of a 4d or 5d ion's spin.", "Coordinates of k are in the reciprocal axes of the conventional cell.", "The remaining notes are on the crystal's structure and ground state.", "The gap in r²SCAN+U may be too narrow, but a U on Mo or W can also open a gap in a crystal that is really a metal.", "r²SCAN+U can choose the wrong magnetic order, or give one to a crystal that really has none."], "caution": "The crystal's structure or ground state is in some doubt; see the notes after the results.", "structure": {"cell": {"a": 5.05, "c": 10.415}, "sites": [["Li", "2a", 0, 0, 0], ["Li", "2c", 0, 0.5, 0.25], ["Ca", "2b", 0, 0, 0.5], ["Mo", "2d", 0, 0.5, 0.75], ["F", "8g", 0.1688, 0.269, 0.8974], ["F", "8g", 0.2046, 0.777, 0.334]], "relaxed_in": "r²SCAN+U (U = 2.7 eV on Mo)", "starting_structure": "a calculated one from the Alexandria database"}, "values": {"band_gap_eV": 3.59, "gap_type": "between opposite spins", "valence_top_at": "Γ", "conduction_bottom_at": "zone-boundary point k = (0, 0, 1)", "least_direct_gap_eV": 4.03, "least_direct_gap_at": "zone-boundary point k = (0.5, 0, 0.5)", "sizes_of_the_largest_moments_within_atomic_spheres_μB": {"Mo": 1.23}}, "ground_state": {"method": "r²SCAN+U", "program": "dft", "energy_above_hull_meV_per_atom": 31, "band_gap_eV": 3.56, "magnetic_order": "ferromagnetic", "kind_of_order_is_decided_in_this_method": false}, "notes_on_the_results": {"notes": ["The valence top is in the majority spin, and the conduction bottom in the other.", "The remaining notes are on the crystal's structure and ground state.", "The magnetic order is undecided, since the lowest states are too close to rank with confidence.", "The gap depends on the order: in r²SCAN+U and on the same k-points, another state, with opposed spins and no net moment, has a gap that is 0.23 eV wider."]}, "run_times": {"this_property": ["HSE06 single point, 2 runs (12 atoms, 4×4×4 k-mesh, spin-polarised): 25 to 32 s each on 16 vCPUs (Intel Xeon).", "PBEsol+U single point, 2 runs (12 atoms, 16 k-points, spin-polarised): 7 to 13 s each on 4 vCPUs (Intel Xeon).", "PBEsol+U search for the lowest filling of the orbitals (12 atoms, 16 k-points, spin-polarised, light settings): 10 s on 4 vCPUs (Intel Xeon).", "Together these used 17 vCPU-minutes."]}}